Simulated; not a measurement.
{"formula": "C3H4AgN3", "space_group": "Pna2_1", "property": "Pockels effect", "method": {"name": "r²SCAN perturbation theory for χ⁽²⁾, the Raman tensors and the Born charges, and r²SCAN+rVV10 finite displacements for the vibrations at Γ, in a clamped cell at 0 K and at low optical frequency", "program": "The DFT code, with our own scripts for combining those by Veithen, Gonze and Ghosez's formula", "known_error": "In our tests on ten bulk crystals with gaps over 1.5 eV in r²SCAN, a main entry was typically 16% from the measured one and 0.6 to 1.3 times it, but three or four times off against films of AlN and GaN, and other entries were rougher."}, "notes": ["r is in Voigt's notation, with x, y and z along a, b and c. Symmetry gives the entries that aren't listed, and all change sign in the inverted crystal.", "Each largest value is over all polarisations of the light and directions of the field. The field's sense, which isn't given, is the one that makes r positive, and its parts' signs follow that.", "A field E changes the refractive index n by −n³rE/2.", "The groups that contain hydrogen are held in one orientation here. In a real crystal such groups often turn or are disordered, which can average their share of the effect away.", "The remaining notes are on the crystal's structure and ground state.", "The gap in r²SCAN+rVV10 is typically 20 to 30% too narrow, by our tests."], "caution": "Some of these results are doubtful; see the notes after them.", "values": {"largest_r_pm_per_V": 1.07, "largest_n3r_pm_per_V": 5.81, "largest_n3r_over_the_permittivity_along_the_field_pm_per_V": 1.51, "of_the_largest_r": {"light_polarised": "at θ = 51° from z and φ = 0° from x", "field": "at θ = 54° from z and φ = 0° from x", "electrons_part_pm_per_V": 0.55, "ions_part_pm_per_V": 0.52, "clamped_permittivity_along_the_field": 3.93, "vibrations_that_give_most": [{"frequency_cm-1": 122, "part_pm_per_V": 0.45, "kinetic_energy": "38% on C, 36% on N, 15% on Ag and 12% on H"}, {"frequency_cm-1": 141, "part_pm_per_V": -0.26, "kinetic_energy": "53% on N, 28% on Ag and 15% on C"}]}, "of_the_largest_n3r_over_the_permittivity": {"light_polarised": "at θ = 61° from z and φ = 0° from x", "field": "at θ = 39° from z and φ = 0° from x", "refractive_index": 1.78, "r_pm_per_V": 1.02, "electrons_part_pm_per_V": 0.52, "ions_part_pm_per_V": 0.5, "clamped_permittivity_along_the_field": 3.8, "vibrations_that_give_most": [{"frequency_cm-1": 122, "part_pm_per_V": 0.3, "kinetic_energy": "38% on C, 36% on N, 15% on Ag and 12% on H"}, {"frequency_cm-1": 112, "part_pm_per_V": 0.23, "kinetic_energy": "89% on N"}]}, "r_pm_per_V": {"r51": 0.88, "r13": 0.82, "r42": -0.79, "r23": -0.49, "r33": 0.33}, "electrons_parts_pm_per_V": {"r51": 0.53, "r13": 0.43, "r42": -0.3, "r23": -0.24, "r33": -0.11}, "ions_parts_pm_per_V": {"r51": 0.36, "r13": 0.39, "r42": -0.49, "r23": -0.25, "r33": 0.43}, "refractive_indices_for_light_polarised": {"along a": 1.826, "along b": 1.854, "along c": 1.648}}, "structure": {"cell": {"a": 11.099, "b": 11.024, "c": 3.505}, "sites": [["Ag", "4a", 0.1149, 0.0998, 0], ["C", "4a", 0.0702, 0.6379, 0.345], ["C", "4a", 0.1316, 0.7443, 0.5128], ["C", "4a", 0.236, 0.3598, 0.2431], ["N", "4a", 0.0765, 0.8478, 0.5953], ["N", "4a", 0.1627, 0.9233, 0.7435], ["N", "4a", 0.25, 0.7473, 0.6023], ["H", "4a", 0.014, 0.3334, 0.7122], ["H", "4a", 0.0494, 0.5699, 0.5627], ["H", "4a", 0.1284, 0.5954, 0.1331], ["H", "4a", 0.1518, 0.3954, 0.347]], "relaxed_in": "r²SCAN+rVV10", "starting_structure": "a measured one from the Crystallography Open Database"}, "ground_state": {"method": "r²SCAN+rVV10", "program": "dft", "energy_above_hull_meV_per_atom": 216, "magnetic_order": "none"}, "notes_on_the_results": {"notes": ["The electrons' response keeps r²SCAN's own gap, which is about 4.0 eV on its k-mesh, though a mesh can miss the band edges. The cell is clamped, as above its acoustic resonances, so the part that a piezoelectric strain adds is left out.", "With the force constants stiffer by an assumed error of 0.06 eV/Å², the largest r would be about 0.98 pm/V. With them as much softer, it could change far more.", "The product n³r is largest for about the same light and field as r.", "With the force constants stiffer by an assumed error of 0.06 eV/Å², the r in the largest n³r over the permittivity would be about 0.93 pm/V. With them as much softer, it could change far more.", "The remaining notes are on the crystal's structure and ground state.", "Its volume ends 8% smaller and its cell's c ends 8% shorter than in the measured structure from which it began."]}, "run_times": {"this_property": ["r²SCAN DFPT Raman tensors and χ⁽²⁾ with their ground state (44 atoms, 6 k-points, 28-point k-mesh for the density and further k-points of its own for the field's response): 68 s on 16 vCPUs (AMD EPYC).", "r²SCAN+rVV10 finite-difference Γ-point phonons with their ground state (44 atoms, 24 k-points): 4.2 min on 16 vCPUs (AMD EPYC).", "r²SCAN DFPT permittivity and Born charges with their ground state (44 atoms, 24 k-points, further k-points of its own for the field's response): 41 s on 16 vCPUs (Intel Xeon).", "Together these used 97 vCPU-minutes."]}}